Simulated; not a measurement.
{"formula": "CuMgVO4", "space_group": "Cmcm", "property": "point defect", "of": {"defect": "Cu vacancy"}, "method": {"name": "HSE06 supercell at one k-point, with the atoms held where r²SCAN left them after a search in PBEsol, and corrected for its size", "program": "VASP 6.6.1, with our DFT code for the band gap and the permittivities, and pydefect 0.10.1 for the correction", "known_error": "This sort of defect wasn't checked systematically, but donors' levels deeper than 0.1 eV were 0.3 eV from measured ones on average, and anion vacancies' 0.5 eV; it binds localised holes less deeply than our study in r²SCAN, by up to 2 eV in the widest gaps."}, "notes": ["Charges from +1 to −1 were calculated, in a supercell of 84 atoms whose images lie 9.6 Å apart. There, at one mean-value k-point, away from Γ, VASP relaxed eight defect structures with PBEsol, and then, with r²SCAN, the best at each charge that the defect held. A relaxation stops, often at its first step in the second functional, once it is predicted to gain under 4 meV more in the first or 8 meV in the second, and that gain is counted. One that runs out of steps may have up to 50 meV left. The size correction (after Kumagai and Oba) uses a static permittivity of 9.6 to 16.5 by axis.", "In such a compound of V, HSE06's gap may be too wide as well as too narrow, and the levels' depths err with it.", "The remaining notes are on the crystal's structure and ground state.", "r²SCAN binds monovalent Cu in oxides too weakly against divalent Cu and the metal, by about 0.1 eV for each Cu atom in our test against measurement. So it makes Cu₂O unstable against CuO and Cu, though the real one is stable.", "r²SCAN puts Cu's and Ag's filled d levels too high, so such a compound's gap is typically 0.8 to 1.5 eV too narrow, and can close."], "caution": "Some of these results are doubtful; see the notes after them.", "structure": {"cell": {"a": 5.7, "b": 8.624, "c": 6.246}, "sites": [["Cu", "4c", 0, 0.3362, 0.25], ["Mg", "4a", 0, 0, 0], ["V", "4c", 0, 0.6436, 0.25], ["O", "8f", 0, 0.2412, 0.5299], ["O", "8g", 0.2479, 0.0231, 0.25]], "relaxed_in": "r²SCAN", "starting_structure": "a calculated one from the Materials Project"}, "values": {"host_band_gap_eV": 2.64, "stable_charges": [0, -1], "further_charges_may_be_stable": true, "transition_levels": [{"charges": "0/-1", "above_valence_band_eV": 0.6, "below_conduction_band_eV": 2.04}]}, "ground_state": {"method": "r²SCAN", "program": "our DFT code", "energy_above_hull_meV_per_atom": 19, "magnetic_order": "none"}, "notes_on_the_results": {"notes": ["VASP then ran HSE06 on two of the defect's structures and on the perfect cell, with the atoms held. Those are the states that were stable in r²SCAN or might become so, and the hybrid hasn't tested any other charge. The valence-band top is the perfect cell's highest level, moved by r²SCAN's step from its k-point to the true top, and the gap of 2.6 eV is HSE06's by our DFT code.", "As the Fermi level rises through the gap, the defect's charge goes from 0 to −1. (0/−1) lies 0.60 eV above the valence-band top and 2.04 eV below the conduction-band bottom. No positive state was found to be stable in the gap (but no starting structure put a second hole into the first one's distortion).", "Counting from the valence-band top, the study from r²SCAN's energies, in the same gap, has (0/−1) at 0.54 eV. That study's energy at a charge of 0 isn't plain r²SCAN's, whose self-interaction tends to spread a carrier. The trapped hole's energy is taken from its orbital, as calculated in the same structure without that carrier.", "At a charge of −1, its 4 nearest O (at first 1.93 to 2.16 Å away) move about 0.1 Å outwards. At a charge of 0, with one unpaired electron and 64% of the atoms' spin on one Cu, its 4 nearest O (at first 1.93 to 2.16 Å away) move about 0.05 Å outwards.", "At a charge of 0, HSE06 leaves a force of 1.3 eV/Å, net of any in the perfect cell, on an atom, so that state might gain up to some tenths of an eV by relaxing. At a charge of 0 a carrier has a wide orbital, which in so small a cell gains up to 0.14 eV too much by exchange with itself, so it may be bound that much less. With self-interaction taken out, the study in r²SCAN traps a hole 0.54 eV from the valence-band top, at a charge of 0. Methods can differ by half an eV or more on such a carrier, even on one structure."]}, "run_times": {"this_property": ["Our DFT code, r²SCAN single point (14 atoms, 60 k-points): 9 s on 4 vCPUs (AMD EPYC).", "Our DFT code, HSE06 single point with band energies (14 atoms, 180 k-points, bands at 3 k-points): 1.7 min on 16 vCPUs (AMD EPYC).", "Our DFT code, r²SCAN single point with band energies (14 atoms, 180 k-points, bands at 4 k-points): 14 s on 4 vCPUs (AMD EPYC).", "Our DFT code, r²SCAN DFPT Γ-point phonons, permittivity and Born charges with their ground state (14 atoms, 128 k-points, further k-points of its own for the field's response): 36 s on 16 vCPUs (AMD EPYC).", "pydefect, finite-size charge corrections, 13 runs: 2 to 3 s each on 4 vCPUs (AMD EPYC), summing to 30 s.", "Its runs, timed or not, include those on the perfect crystal, and the semilocal search for the defect's structures."]}}